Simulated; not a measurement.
{"formula": "Ba3SiS5", "space_group": "I4/mcm", "property": "orbital make-up of the electronic states", "method": {"name": "r²SCAN+rVV10, with Löwdin's projections of the states", "program": "our DFT code", "known_error": "In our tests on 61 crystals, our DFT code and VASP agreed within 0.05 eV on a centre and 1 point on a share nine times in ten, but another choice of orbitals often changes a share by 10 to 60% of itself, and typically moves a centre by 0.1 eV, or by 0.3 for an early metal's d and 0.7 for a metal's p."}, "notes": ["Our DFT code projects the states on free atoms' orbitals, made orthogonal by Löwdin's method, and our own script averages over energy, so counts and shares are approximate.", "A shell's centre is the mean energy of the middle 80% of its filled states, over all its element's atoms, and its marks are the means around their 10% and 90% points. Its count includes its share of the bonds, so a formally empty shell has one too.", "Energies are from the valence-band top, and states are counted down to −17 eV. A shell may have gaps between its marks, so its centre is a mean and needn't be a level. Weight in a distant band can pull a mark far out, and the centre too.", "The shares of the highest filled and the lowest empty state are means over any states that are degenerate with them. Those within 0.3 eV can differ, since a flatter band nearby can outweigh that state.", "The rest of the states lies in shells that aren't named, such as most elements' outer s, or in no orbital, as between the atoms. Most metals' empty p shells aren't projected on, so their neighbours' counts and shares take in part of that weight.", "The empty d shell of Ba is projected on for the shares, and not for the counts.", "The d shell of Ba is wide enough to take in part of the neighbours' states, so its weight in the filled states can be too high.", "These states are calculated without spin–orbit coupling, which would split Ba 5p.", "The remaining notes are on the crystal's structure and ground state.", "The gap in r²SCAN+rVV10 is typically 20 to 30% too narrow, by our tests."], "values": {"filled_shells": {"Ba 5p": {"electrons_per_atom": 6.0, "centre_eV": -12.32, "lower_mark_eV": -13.1, "upper_mark_eV": -11.5}, "Si 3p": {"electrons_per_atom": 2.3, "centre_eV": null, "lower_mark_eV": null, "upper_mark_eV": -4.0}, "S 3p": {"electrons_per_atom": 5.2, "centre_eV": -2.08, "lower_mark_eV": -4.8, "upper_mark_eV": -0.5}}, "shares_within_0.3_eV_of_the_valence_band_top_percent": {"S 3p": 90, "Ba 5d": 6, "the rest": 4}, "shares_within_0.3_eV_of_the_conduction_band_bottom_percent": {"Ba 5d": 71, "Si 3p": 8, "S 3p": 6, "the rest": 15}, "shares_of_the_highest_filled_state_percent": {"S 3p": 97, "Ba 5d": 1, "the rest": 2}, "shares_of_the_lowest_empty_state_percent": {"Ba 5d": 69, "Si 3p": 10, "S 3p": 7, "the rest": 15}}, "structure": {"cell": {"a": 8.428, "c": 13.456}, "sites": [["Ba", "4a", 0, 0, 0.25], ["Ba", "8h", 0.1654, 0.6654, 0], ["Si", "4b", 0, 0.5, 0.25], ["S", "4c", 0, 0, 0], ["S", "16l", 0.1409, 0.6409, 0.3453]], "relaxed_in": "r²SCAN+rVV10", "starting_structure": "a calculated one from the Alexandria database"}, "ground_state": {"method": "r²SCAN+rVV10", "program": "our DFT code", "energy_above_hull_meV_per_atom": 21, "magnetic_order": "none"}, "notes_on_the_results": {"notes": ["Part of Si 3p lies far down, among the s bands, which pull its lower mark down to −13.2 eV, and can pull its centre too, which comes out at −7.30 eV, so neither is given as a value.", "The highest energy at which Ba 5p holds most of the states is −11.31 eV, and the next band begins 0.70 eV above that.", "The remaining notes are on the crystal's structure and ground state.", "The crystal lies 21 meV per atom above another structure of this formula, a measured one (COD 2107161) in space group Pnma."]}, "run_times": {"this_property": ["Our DFT code, r²SCAN+rVV10 single point with density of states, 2 runs (18 atoms, 4×4×4 k-mesh, 9×9×9 k-mesh for the density of states): 32 to 36 s each on 16 vCPUs (AMD EPYC).", "Of these, the runs added for the analysis of the shells (methods run: r²SCAN+rVV10) used 8.5 vCPU-minutes.", "Of these, the runs added for the analysis of the band edges (methods run: r²SCAN+rVV10) used 9.6 vCPU-minutes.", "A calculation may also rest on runs that weren't added for it."]}}